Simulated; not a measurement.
{"formula": "Y2PtAu3Al4", "space_group": "P-4m2", "property": "plasma frequency and Fermi velocity", "method": {"name": "r²SCAN", "program": "The DFT code and BoltzTraP2 26.3.1", "known_error": "In our tests on 28 metals, its plasma frequencies missed the measured ones by 13% in the median and were mostly too high, most of all in the magnets Fe and FeSn, at 1.7 and 2.6 times the measured."}, "notes": ["BoltzTraP2 interpolated the bands from 1768 irreducible k-points. The sums over the Fermi surface are at 300 K, without spin–orbit coupling. The plasma frequency is Drude's, unscreened. All electrons are taken to have one mean free path λ, which isn't calculated. Correlations that make electrons heavier are left out."], "values": {"plasma_frequency_eV": 5.16, "rms_fermi_velocity_1e5_m_per_s": 6.7, "resistivity_times_mean_free_path_1e-16_ohm_m2": 12.8, "lowest_plasma_frequency_eV": 3.87, "highest_plasma_frequency_eV": 5.7, "resistivity_times_mean_free_path_along_best_axis_1e-16_ohm_m2": 10.5, "resistivity_times_mean_free_path_along_worst_axis_1e-16_ohm_m2": 22.2}, "structure": {"cell": {"a": 4.283, "c": 10.442}, "sites": [["Y", "2g", 0, 0.5, 0.2465], ["Pt", "1a", 0, 0, 0], ["Au", "1b", 0.5, 0.5, 0], ["Au", "2g", 0, 0.5, 0.6366], ["Al", "1c", 0.5, 0.5, 0.5], ["Al", "1d", 0, 0, 0.5], ["Al", "2g", 0, 0.5, 0.8731]], "relaxed_in": "r²SCAN", "starting_structure": "a calculated one from the Alexandria database"}, "ground_state": {"method": "r²SCAN", "program": "dft", "energy_above_hull_meV_per_atom": 31, "magnetic_order": "none"}, "notes_on_the_results": {"notes": ["The plasma frequency is 5.70 eV in the ab plane and 3.87 along c, with a root mean square of 5.16. On their own k-mesh, these sums have 0.44 states per eV and atom at the Fermi level.", "The resistivity times λ is 10.5 × 10⁻¹⁶ Ω m² in the ab plane and 22.2 along c, with a harmonic mean of 12.8."]}, "run_times": {"this_property": ["r²SCAN single point with band energies (10 atoms, 256 k-points, bands at 50 k-points): 13 s on 4 vCPUs (AMD EPYC).", "r²SCAN single point with band energies, 9 runs (10 atoms, 256 k-points): from 12 s (bands at 126 k-points) to 34 s (bands at 884 k-points) on 16 vCPUs (AMD EPYC), summing to 3.1 min.", "BoltzTraP2, band interpolation and Boltzmann transport, 5 runs (10 atoms, 8 bands): from 8 s (50 irreducible k-points) to 26 s (1,768 irreducible k-points) on 4 vCPUs (AMD EPYC), summing to 64 s.", "Together these used 55 vCPU-minutes."]}}